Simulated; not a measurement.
{"formula": "Np2CmO6", "space_group": "P-3m1", "property": "band gap", "method": {"name": "HSE06, without phonons or spin–orbit coupling", "program": "dft", "known_error": "In our tests on four magnetic dioxides of actinides, HSE06 missed the measured gap by 0.3 eV on average."}, "notes": ["The least direct gap is taken within one spin.", "HSE06 with spin–orbit coupling isn't set up here for magnets.", "Spin–orbit coupling, which is left out, splits a partly filled f shell, and may change this gap markedly.", "The remaining notes are on the crystal's structure and ground state.", "Nearly all the compounds of Cm from which the hull is built are copies of like elements' compounds, so a missing competing phase is likelier than usual.", "A partly filled 5f shell has several states in r²SCAN, and a calculation can end in one that is up to 0.1 eV per atom above the lowest, with another gap and another ranking of the magnetic orders.", "The ground state's moments on neptunium are the spins alone, without the orbital moments that spin–orbit coupling brings. The real moments on neptunium, and their order, may be quite different, or they may vanish.", "r²SCAN can give a metal moments that are too large, or that the real one lacks, and can choose the wrong order."], "caution": "Some of these results are doubtful; see the notes after them.", "structure": {"cell": {"a": 3.884, "c": 9.173}, "sites": [["Np", "2d", "1/3", "2/3", 0.3347], ["Cm", "1a", 0, 0, 0], ["O", "2c", 0, 0, 0.2695], ["O", "2d", "1/3", "2/3", 0.1002], ["O", "2d", "1/3", "2/3", 0.5789]], "relaxed_in": "r²SCAN", "starting_structure": "a guess, made by putting other elements into another crystal's structure, with its cell estimated from like compounds, by learned potentials and a fit to DFT's volumes"}, "values": {"band_gap_eV": 0.38, "gap_type": "indirect", "valence_top_at": "A", "conduction_bottom_at": "L", "least_direct_gap_eV": 0.73, "least_direct_gap_at": "L", "band_gap_with_spin_orbit_eV": null}, "ground_state": {"method": "r²SCAN", "program": "dft", "energy_above_hull_meV_per_atom": 21, "band_gap_eV": 0.0, "band_gap_with_spin_orbit_eV": 0.0, "magnetic_order": "ferromagnetic", "kind_of_order_is_decided_in_this_method": false}, "notes_on_the_results": {"notes": ["Both edges belong to the majority spin.", "HSE06's state is the lower of two that were found with the d or f orbitals filled differently, by 16 meV per atom.", "The remaining notes are on the crystal's structure and ground state.", "The magnetic order is undecided, since the lowest states are too close to rank with confidence.", "A distortion to a lower symmetry strains the crystal by up to 1.5% and shifts atoms by up to 0.02 Å, which is averaged out in the structure that is given.", "r²SCAN puts the filled 5f levels of neptunium too high and the empty ones too low, which can close a gap, and then makes its magnetic order unreliable. Such salts are usually insulators, so the real crystal may well have a gap.", "Spin–orbit coupling takes the ground state's density of states at the Fermi level from 0.60 to 0.77 per eV per atom. So large a change may come from a sharp peak, and is then unreliable."]}, "run_times": {"this_property": ["HSE06 single point with band energies, 3 runs (9 atoms, 144 k-points, spin-polarised): from 8.8 min (bands at 11 k-points) to 9.9 min (bands at 8 k-points) on 16 vCPUs (Intel Xeon), summing to 28 min.", "PBEsol+U single point, 2 runs (9 atoms, 30 k-points, spin-polarised): 20 to 43 s each on 4 vCPUs (Intel Xeon).", "PBEsol+U search for the lowest filling of the orbitals (9 atoms, 30 k-points, spin-polarised, light settings): 2.0 min on 4 vCPUs (Intel Xeon).", "Together these used 7.7 vCPU-hours."]}}